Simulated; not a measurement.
{"formula": "Zr3N4", "space_group": "Pnma", "property": "point defect", "of": {"defect": "Ta on Zr's site", "site": ["Zr", "4c", 0.0691, 0.25, 0.1249]}, "method": {"name": "HSE06 supercell at one k-point, with the atoms held where r²SCAN left them after a search in PBEsol, and corrected for its size", "program": "VASP 6.6.1, with our DFT code for the band gap and the permittivities, and pydefect 0.10.1 for the correction", "known_error": "Twenty donors' levels were 0.13 eV from measured ones on average, but the eight deeper than 0.1 eV were 0.3 off and the worst 1.2."}, "notes": ["Only the nearest neighbours are listed, so longer bonds may be left out.", "The remaining notes are on the crystal's structure and ground state.", "The gap in r²SCAN is typically 20 to 30% too narrow, by our tests."], "caution": "Some of these results are doubtful; see the notes after them.", "structure": {"cell": {"a": 9.797, "b": 3.282, "c": 10.817}, "sites": [["Zr", "4c", 0.0691, 0.25, 0.1249], ["Zr", "4c", 0.1069, 0.25, 0.5935], ["Zr", "4c", 0.2308, 0.25, 0.8529], ["N", "4c", 0.006, 0.25, 0.7745], ["N", "4c", 0.2624, 0.25, 0.2151], ["N", "4c", 0.3567, 0.25, 0.4819], ["N", "4c", 0.397, 0.25, 0.9723]], "relaxed_in": "r²SCAN", "starting_structure": "a calculated one from the Materials Project"}, "values": {"host_band_gap_eV": 1.98, "stable_charges": [1, 0], "further_charges_may_be_stable": true, "transition_levels": [{"charges": "+1/0", "above_valence_band_eV": null, "below_conduction_band_eV": null}]}, "ground_state": {"method": "r²SCAN", "program": "our DFT code", "energy_above_hull_meV_per_atom": 0, "magnetic_order": "none"}, "notes_on_the_results": {"notes": ["Charges from +1 to −1 were calculated, in a supercell of 84 atoms whose images lie 9.8 Å apart. There, at one mean-value k-point, away from Γ, VASP relaxed ten defect structures with PBEsol, and then, with r²SCAN, the best at each charge that the defect held. A relaxation stops, often at its first step in the second functional, once it is predicted to gain under 4 meV more in the first or 8 meV in the second, and that gain is counted. One that runs out of steps may have up to 50 meV left. The size correction (after Kumagai and Oba) uses a static permittivity of 46 to 70 by axis. Of three sites it is on the one that is lowest at a charge of +1, by 0.30 and 0.32 eV in PBEsol. Its other charges were started only there, and on another site its levels may differ.", "VASP then ran HSE06 on two of the defect's structures and on the perfect cell, with the atoms held. Those are the states that were stable in r²SCAN or might become so, and the hybrid hasn't tested any other charge. The valence-band top is the perfect cell's highest level, moved by r²SCAN's step from its k-point to the true top, and the gap of 2.0 eV is HSE06's by our DFT code.", "A carrier is widely spread in the hybrid. In so small a cell its exchange with itself and the size correction then make its level too deep, so that isn't settled.", "As the Fermi level rises through the gap, the defect's charge goes from +1 to 0. (+1/0) isn't settled, and came out 1.90 eV above the valence-band top and 0.08 eV below the conduction-band bottom. No negative state was found to be stable in the gap.", "Counting from the valence-band top, the study from r²SCAN's energies, in the same gap, has (+1/0) shallow, under 0.01 eV from the conduction-band bottom by a hydrogen-like model.", "At a charge of +1, it has 6 N at 1.98 to 2.35 Å, where Zr had 6 N at 2.10 to 2.38 Å. At a charge of 0, with one unpaired electron, it has 6 N at 2.00 to 2.33 Å, where Zr had 6 N at 2.10 to 2.38 Å.", "At a charge of 0 a carrier has a wide orbital, which in so small a cell gains up to 0.13 eV too much by exchange with itself, so it may be bound that much less.", "Where Ta has a partly filled d or f shell, its levels are less sure, since its structures and spins are r²SCAN's, and a hybrid too can misplace such a shell. At a charge of −1 the extra electrons spread widely from each of the search's usual starting structures that settled in PBEsol, whose conduction band lies too low. So four distorted starting structures were relaxed again at a k-point where that band lies 0.35 eV higher. None gave a settled structure with those electrons localised in the gap. A DX centre isn't ruled out."]}, "run_times": {"this_property": ["Our DFT code, r²SCAN single point (28 atoms, 32 k-points): 14 s on 4 vCPUs (AMD EPYC).", "Our DFT code, HSE06 single point with band energies (28 atoms, 48 k-points, bands at 1 k-point): 4.0 min on 16 vCPUs (AMD EPYC).", "Our DFT code, r²SCAN single point with band energies (28 atoms, 81 k-points, bands at 4 k-points): 9 s on 16 vCPUs (AMD EPYC).", "Our DFT code, r²SCAN DFPT Γ-point phonons, permittivity and Born charges with their ground state (28 atoms, 84 k-points, further k-points of its own for the field's response): 3.0 min on 16 vCPUs (AMD EPYC).", "pydefect, finite-size charge corrections, 10 runs: 2 to 3 s each on 4 vCPUs (AMD EPYC), summing to 25 s.", "Its runs, timed or not, include those on the perfect crystal, and the semilocal search for the defect's structures."]}}